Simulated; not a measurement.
{"formula": "CeRhIn5", "space_group": "P4/mmm", "property": "the elastic constants, and the bulk, shear and Young's moduli", "method": {"name": "small strains, starting from the crystal as relaxed in vdW-DF2", "program": "VASP 6.6.1", "run_in": "vdW-DF2", "as_run": ["VASP strained the relaxed crystal, in vdW-DF2."], "in_general": "The cell is strained slightly along each independent direction, its atoms are relaxed, and the elastic constants are read from the stresses, in the ground state's own method and magnetic order. The moduli are Hill's means for a dense polycrystal at 0 K. They say how a perfect crystal gives at first, and nothing of when it yields or breaks. Our DFT code, VASP or ABINIT gives the forces and stresses, and our own scripts fit the constants to them. Outside our DFT code they also relax the atoms, and they correct VASP's stress for its cutoff."}, "notes": ["VASP strained the relaxed crystal, in vdW-DF2."], "structure": {"cell": {"a": 4.906, "c": 7.867}, "sites": [["Ce", "1a", 0, 0, 0], ["Rh", "1b", 0, 0, 0.5], ["In", "1c", 0.5, 0.5, 0], ["In", "4i", 0, 0.5, 0.3052]], "relaxed_in": "vdW-DF2", "starting_structure": "a calculated one from the Materials Project"}, "values": {"bulk_modulus_in_GPa": 46, "shear_modulus_in_GPa": 25, "Young's_modulus_in_GPa": 63}, "notes_on_the_results": {"notes": ["Elastic constants in GPa (atoms relaxed under strains of about 2%, x along a and y in the plane of a and b): C₁₁ = 82.6, C₁₂ = 23.6, C₁₃ = 30.9, C₃₃ = 75.8, C₄₄ = 24.2, C₆₆ = 24.8.", "A polycrystal, by Hill's mean: bulk modulus 45.8 GPa, shear modulus 24.9 GPa, Young's modulus 63.3 GPa, Poisson's ratio 0.27."]}, "run_times": {"this_calculation": ["The learned potential PET-OMat, finite-difference Hessian to precondition DFT's relaxation, 5 runs (7 atoms): 8 to 10 s each on 4 vCPUs (Intel Xeon), summing to 47 s.", "VASP, vdW-DF2 relaxation in a fixed cell for the elastic constants, 5 runs (7 atoms, 1,764 k-points, spin-polarised, 3 steps): 44 min to 4.3 h each on 16 vCPUs, summing to 11 h.", "Together these used 181 vCPU-hours."]}}